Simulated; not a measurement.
{"property": "adsorption energy", "adsorbate": "pyridine", "adsorbate_name": "pyridine", "adsorbate_formula": "C5H5N", "surface": "bare TiC(100)", "series": ["Adsorption of pyridine on the bare (100) faces of cubic nitrides and carbides, changing the compound"], "definition": "The energy of the slab with one adsorbate, less those of the relaxed clean slab and the free adsorbate, so that a negative one means binding. It has no zero-point, thermal or spin–orbit term.", "method": "Plane-wave PAW DFT, with a dipole correction and Gaussian smearing of 0.2 eV, extrapolated to none. r²SCAN+rVV10 relaxed the slabs at a cutoff of 570 eV with a shifted 2×2 mesh, and their energies are single points with a Γ-centred 3×3 mesh. rev-vdW-DF2 and vdW-DF2 each relaxed the lowest structure and its references again, with no search of its own (so a looser form may be lower in it) and with the slab scaled to its own lattice, at 510 eV (570 for vdW-DF2). The free adsorbate is in a box, at Γ with 0.01 eV of smearing, relaxed from a conformer that the learned potential OrbMol chose. The DFT code's cutoffs are the middle of a smooth edge, and its single points have its search for lower electronic states. The slab's runs have no spin.", "slab": "The slab was cut from the bulk crystal, with 4 atomic layers. The lowest 2 are held at the bulk's places. Its cell has 52 Ti and 52 C, and one adsorbate on one side, which is 0.82 per nm².", "search": "The learned potential PET-MAD with D3 and another learned potential proposed poses from 240 starts and 64 further moves. DFT took a few steps in 10 trials, and went on to relax 4. The search was for the whole molecule, and didn't look for its reactions, whose products may lie much lower. Starts were put in contact, so a barrier may lie between the gas and a structure here.", "known_errors": "Against 5 measured energies of small molecules on RuO₂, IrO₂ and TiN, r²SCAN+rVV10 failed our check. It missed them by 0.47 eV on average (41% of their mean), mostly binding too strongly. The other methods' errors in the energies were 31% in rev-vdW-DF2, 17% in vdW-DF2 and 36% in RPBE. Against the RPA on its own structures, on Cu, Ru, Mo and TiN, r²SCAN+rVV10 bound molecules more strongly by 0.42 eV on average (44%, in 38 cases), and atoms and radicals by 0.45 eV (12%, in 17). rev-vdW-DF2 did so by 21% and 13%. In 70 random cases, two searches that were at least as thorough as this one differed by over 0.05 eV in five (by up to 1.2 eV, or about 50%), and in a sixth only one of them found a minimum with the molecule whole. So a lower structure is missed in a few per cent or more. In 25 cases, 1.3 to 2 times the area moved the energy by 0.02 eV on average (1%), and 0.19 at most. On ten metallic faces two more held layers moved CO's and O's energies by 0.06 eV on average (2%), and by 0.13 at most.", "adsorption_energy_eV": {"r²SCAN+rVV10": -1.05, "rev-vdW-DF2": -0.96, "vdW-DF2": -0.85}, "agreement": "The 3 functionals agree on the sign. They span 0.20 eV, or 19% of r²SCAN+rVV10's value.", "log10_of_the_desorption_rate_per_s": {"about": "Only an estimate, which takes the binding energy for the barrier. Its prefactor of 1e16 per second is assumed, and could be off by two or three powers of ten. Each 0.1 eV of error in the energy is about another, and r²SCAN+rVV10 mostly binds too strongly, so the true rate is probably higher, and may lie outside the range. A reaction may come first.", "150 °C": {"r²SCAN+rVV10": 3, "range_over_the_functionals": [3, 6]}, "300 °C": {"r²SCAN+rVV10": 7, "range_over_the_functionals": [7, 9]}}, "in_r²SCAN+rVV10": {"geometry": {"about": "A bond here is a distance within 0.4 Å of the sum of two covalent radii, or 0.3 Å with H.", "binding": "Its N is bonded to 1 Ti of the surface.", "bonds_to_the_surface": {"adsorbate N (which had bonds to 2 C) to surface Ti (which had 5 C among its neighbours)": {"ang": [2.34], "bond_index_ICOBI": [0.28]}}, "height_of_its_lowest_N_over_the_outermost_C_and_Ti_ang": 2.41, "angles_free_and_adsorbed_deg": {"at its bonded N": [[117.1], [117.5]]}, "largest_move_in_the_slab_but_for_H_ang": {"Ti": 0.12}, "shortest_distance_to_its_periodic_images_ang": 7.4}, "parts_of_the_energy_eV": {"straining_the_slab": 0.1, "straining_the_adsorbate": 0.01, "joining_the_two_in_those_shapes": -1.16}, "rVV10's_term_within_the_whole_eV": -0.31, "bader_charges_e": {"net_on_the_adsorbate's_atoms": 0.0, "at_its_closest_bonds_before_and_after": {"adsorbate N (which had bonds to 2 C)": [-1.24, -1.32], "surface Ti (which had 5 C among its neighbours)": [1.78, 1.84]}}, "dipole_of_the_free_adsorbate_debye": 2.27, "work_function_clean_and_covered_eV": [4.51, 3.47], "d_band_centre_of_the_clean_site_from_the_fermi_level_eV": {"Ti": 1.78}, "structure": {"about": "In Å, from the slab's nearest atom, with z along the outward normal.", "cell_ang": [[11.016, 0.0, 0.0], [0.0, 11.016, 0.0], [0.0, 0.0, 28.0]], "adsorbate": ["C 0.03 -0.08 5.13", "C 1.09 0.46 4.42", "C 1.04 0.47 3.04", "N 0.01 -0.02 2.34", "C -1.02 -0.53 3.04", "C -1.05 -0.58 4.42", "H 0.04 -0.10 6.22", "H 1.96 0.87 4.93", "H 1.86 0.86 2.45", "H -1.85 -0.90 2.44", "H -1.90 -1.02 4.92"], "nearest_atoms_of_the_slab": ["Ti 0.00 0.00 0.00", "C 2.13 0.43 -0.01", "C -2.13 -0.43 -0.01", "Ti -1.70 -2.55 -0.13", "Ti 1.70 2.55 -0.13", "C 0.43 -2.13 -0.01", "C -0.42 2.13 -0.01", "Ti 4.24 0.85 -0.13", "Ti -4.24 -0.85 -0.13", "Ti 2.55 -1.70 -0.12", "Ti -2.55 1.70 -0.12", "C -3.81 -2.97 -0.01", "C 3.81 2.97 -0.01"]}}, "as_the_other_functionals_relaxed_it": {"rev-vdW-DF2": {"lattice_longer_by_percent": 0.0, "bond_from_its_N_to_Ti_ang": 2.35}, "vdW-DF2": {"lattice_longer_by_percent": 2.0, "bond_from_its_N_to_Ti_ang": 2.43}}, "orbital_levels_from_the_vacuum_eV": {"about": "An empty level within 1.2 eV of the vacuum is left out.", "r²SCAN+rVV10": {"free_adsorbate": {"highest_filled": -6.22, "lowest_empty": -1.66}}}, "runs_below": "They are those on the slab with its adsorbate, and any that ran out of memory. The references' had like inputs, and are left out with their warnings. The first steps were stopped after six on purpose, which the DFT code can call a failure.", "run_times": ["relaxations with a learned potential, and not DFT (115 atoms): 33 s on one shared H100.", "search for poses with the learned potential PET-MAD-S 1.6.0 and D3 (115 atoms): 1,179 s on 16 vCPUs (Intel Xeon).", "r²SCAN+rVV10 first steps from several poses in the DFT code, 3 runs (115 atoms): 451 to 3,095 s each on 8 vCPUs (AMD EPYC, Intel Xeon).", "r²SCAN+rVV10 relaxation, 4 runs (115 atoms): 67 to 1,419 s each on 8 vCPUs (AMD EPYC, Intel Xeon).", "r²SCAN+rVV10 single point, 2 runs (115 atoms): 569 to 573 s each on 16 vCPUs (AMD EPYC, Intel Xeon).", "rev-vdW-DF2 relaxation (115 atoms): 514 s on 8 vCPUs (AMD EPYC).", "rev-vdW-DF2 single point (115 atoms): 128 s on 16 vCPUs (Intel Xeon).", "vdW-DF2 relaxation (115 atoms): 758 s on 8 vCPUs (AMD EPYC).", "vdW-DF2 single point (115 atoms): 85 s on 16 vCPUs (AMD EPYC).", "run in the DFT code that needed more memory: 390 s on 8 vCPUs (AMD EPYC)."]}